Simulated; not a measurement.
{"formula": "In3AlN4", "space_group": "Cm", "property": "relaxed structure and formation energy", "method": {"name": "r²SCAN", "program": "dft", "known_error": "On compounds other than oxides and halides in our tests, it missed measured formation enthalpies by 0.06 eV per atom and volumes by 1.6% on average. Its competing phases and elements may have used one too. Put on one zero, their energies agreed within 0.13 meV per atom in nine of ten, but about one magnetic run in fifty ended in another state."}, "notes": ["A learned potential took the relaxation's first steps, and DFT finished it. No distortion of lower symmetry was looked for, except any that an order of spins or orbitals brings, so the crystal may be unstable against one.", "The hull is built from a list of measured and predicted phases of these elements, in the same method. Most of those were relaxed by a learned potential and then loosely by DFT, which in a few left the potential's cell as it was.", "A label such as In1 counts that element's sites, in the structure's order.", "The formation energy is relative to tetragonal In, fcc Al and N₂ molecules.", "Our list of phases has no other structure of this formula, so none was compared."], "structure": {"cell": {"a": 12.596, "b": 3.421, "c": 5.952, "beta": 117.86}, "sites": [["In", "2a", 0, 0, 0], ["In", "2a", 0.2424, 0, 0.9055], ["In", "2a", 0.4867, 0, 0.4897], ["Al", "2a", 0.7442, 0, 0.4169], ["N", "2a", 0.1964, 0, 0.2227], ["N", "2a", 0.4326, 0, 0.0973], ["N", "2a", 0.6818, 0, 0.6555], ["N", "2a", 0.9157, 0, 0.5901]], "relaxed_in": "r²SCAN", "before_relaxation": {"source": "an ordered model of a disordered alloy, made by putting other elements into a structure from the Materials Project or the Crystallography Open Database and relaxing it with the learned potential PET-OMat", "space_group": "Cm", "cell": {"a": 12.734, "b": 3.453, "c": 6.01, "beta": 117.94}, "sites": [["In", "2a", 0, 0, 0], ["In", "2a", 0.2422, 0, 0.9053], ["In", "2a", 0.4867, 0, 0.49], ["Al", "2a", 0.744, 0, 0.4163], ["N", "2a", 0.1965, 0, 0.223], ["N", "2a", 0.4326, 0, 0.0971], ["N", "2a", 0.6816, 0, 0.6542], ["N", "2a", 0.9152, 0, 0.5896]]}}, "values": {"formation_energy_eV_per_atom": -0.414, "energy_above_hull_meV_per_atom": 69, "cohesive_energy_eV_per_atom": 4.16, "band_gap_eV": 0.73, "gap_is_direct": true, "least_direct_gap_eV": 0.73, "density_g_per_cm3": 6.26, "volume_Å3_per_atom": 14.17, "magnetic_order": "none", "dimensions_of_bonding": 3, "is_polar": true, "nearest_neighbours_Å": {"Al–N": 1.91, "In–N": 2.11}, "neighbours": {"In1, In2 and In3": "4 N at 2.11 to 2.22 Å [InN₄ tetrahedron, angles 102 to 120°]", "Al": "4 N (1 at 1.91, 1 at 1.92 and 2 at 1.99 Å) [AlN₄ tetrahedron, angles 106 to 118°]", "N1": "2 Al at 1.99 Å (118° apart) and 2 In at 2.19 and 2.22 Å", "N2": "4 In (3 at 2.11 and 1 at 2.12 Å)", "N3 and N4": "1 Al at 1.91 to 1.92 Å and 3 In at 2.14 to 2.18 Å"}, "shortest_distances_of_other_pairs_Å": {"In–Al": 3.35, "In–In": 3.35, "Al–Al": 3.42}, "lowest_mixture_of_other_formulas": [{"formula": "InN", "space_group": "P6_3mc", "share_of_atoms": 0.75, "formation_energy_eV_per_atom": -0.1, "structure_is_from": "the Materials Project"}, {"formula": "AlN", "space_group": "P6_3mc", "share_of_atoms": 0.25, "formation_energy_eV_per_atom": -1.631, "structure_is_from": "the Materials Project"}], "energy_above_that_mixture_meV_per_atom": 69}, "notes_on_the_results": {"notes": ["Through their 4 N, In1 and In3 each share corners with 9 In (In–N–In 99 to 111°) and 3 Al. Through its 4 N, In2 shares corners with 8 In (In–N–In 99 to 111°) and 4 Al. Through its 4 N, Al shares corners with 10 In and 2 Al (Al–N–Al 118°).", "No moments survive from a start with parallel spins.", "The band gap is direct, at Γ.", "At its size, the gap in r²SCAN is typically 20 to 40% too narrow, by our tests, and can be under half the real one."]}, "run_times": {"relaxation_and_ground_state": ["The learned potential PET-MAD, first guess at the structure, which DFT may not use (8 atoms): 9 s on 4 vCPUs (Intel Xeon).", "r²SCAN single point, 2 runs (8 atoms): 8 s (80 k-points, spin-polarised) and 11 s (384 k-points) on 4 vCPUs (AMD EPYC).", "r²SCAN relaxation (8 atoms, 160 k-points, 5 steps): 5 s on 16 vCPUs (AMD EPYC).", "r²SCAN single point with band energies (8 atoms, 192 k-points, bands at 282 k-points): 10 s on 16 vCPUs (AMD EPYC).", "r²SCAN single point with band energies (8 atoms, 192 k-points, bands at 5 k-points): 7 s on 4 vCPUs (AMD EPYC).", "Together these used 6.3 vCPU-minutes."]}}